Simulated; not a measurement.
{"formula": "YZn2Ga", "space_group": "P6_3/mmc", "property": "electric field gradients and quadrupole couplings", "method": {"name": "r²SCAN", "program": "dft", "known_error": "In our tests on 74 crystals, 83 quadrupole couplings of various elements lay typically 10% from the measured ones, and within 25% four times in five, though small ones can be far off."}, "notes": ["The gradients are for atoms at rest. Vzz is the tensor's principal value of largest size. A coupling is the size of eQVzz/h, for the isotope's tabulated quadrupole moment Q (Stone, IAEA, INDC(NDS)-0833, 2021)."], "caution": "Some of these results are doubtful; see the notes after them.", "values": {"sites": {"Y": {"Vzz_1e21_V_per_m2": 1.41, "asymmetry": 0.0}, "Zn": {"Vzz_1e21_V_per_m2": 0.69, "asymmetry": 0.0, "isotope": "67Zn", "quadrupole_coupling_size_MHz": 2.04, "highest_NQR_line_MHz": 0.611}, "Ga": {"Vzz_1e21_V_per_m2": -1.99, "asymmetry": 0.0, "Vzz_axis": "along c", "isotope": "69Ga", "quadrupole_coupling_size_MHz": 8.24, "highest_NQR_line_MHz": 4.12}}}, "structure": {"cell": {"a": 4.295, "c": 9.262}, "sites": [["Y", "2c", "1/3", "2/3", 0.25], ["Zn", "4f", "1/3", "2/3", 0.5868], ["Ga", "2a", 0, 0, 0]], "relaxed_in": "r²SCAN", "starting_structure": "a calculated one from the Alexandria database"}, "ground_state": {"method": "r²SCAN", "program": "dft", "energy_above_hull_meV_per_atom": 108, "magnetic_order": "none"}, "notes_on_the_results": {"notes": ["By Löwdin's projections, Ga's p orbital along the axis of Vzz holds 1.12 electrons, and the two across it 1.10 each on average. These counts move charge from anions to cations, so they compare only between sites with like neighbours, and to about 0.03 electron. In our tests an imbalance of under 0.2 electron followed the gradient poorly.", "At Y and Zn, a coarser mesh of k-points may change the gradient by up to a quarter, or by 0.04 × 10²¹ V/m² where it is small."]}, "run_times": {"this_property": ["r²SCAN single point with electric field gradients (8 atoms, 3,249 k-points): 14 s on 16 vCPUs (Intel Xeon).", "r²SCAN single point with electric field gradients (8 atoms, 1,575 k-points): 31 s on 4 vCPUs (Intel Xeon).", "r²SCAN single point (8 atoms, 864 k-points): 38 s on 4 vCPUs (Intel Xeon).", "Together these used 8.3 vCPU-minutes."]}}